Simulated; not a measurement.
{"formula": "Na2CeAg2S4", "space_group": "C2/m", "property": "effective masses", "method": {"name": "r²SCAN without spin–orbit coupling or phonons, as the bare bands' conductivity masses, averaged over each edge's carriers at 300 K", "program": "The DFT code and BoltzTraP2 26.3.1"}, "notes": ["A carrier's mass is the harmonic mean over directions.", "The distance to the next band is the least at one k-point, among the states within 0.1 eV of the edge.", "Values are capped at 50 mₑ. A heavier mass is only rough, and the interpolation's noise can make it far too light.", "Coordinates of k are in the reciprocal axes of the conventional cell.", "The remaining notes are on the crystal's structure and ground state.", "r²SCAN leaves the 4f electron of trivalent Ce at the Fermi level, which can make an insulator a metal. A partly filled 4f shell has several states in r²SCAN, and a calculation can end in one that is up to 0.1 eV per atom above the lowest.", "r²SCAN puts Cu's and Ag's filled d levels too high, so such a compound's gap is typically 0.6 to 1.1 eV too narrow, and can close."], "caution": "Some of these results are doubtful; see the notes after them.", "values": {"electron_mass_mₑ": 34, "electron_masses_by_direction_mₑ": {"along b": 12, "at 9° from c": "over 50", "at 9° from the normal to the bc plane": "over 50"}, "electron_density_of_states_mass_mₑ": 32, "effective_density_of_conduction_states_at_300_K_per_cm3": 4.6e+21, "conduction_bottom_at": "zone-boundary point k = (0.5, 0.5, −0.5)", "distance_to_the_next_conduction_band_eV": 0.0, "hole_mass_mₑ": 1.5, "hole_masses_by_direction_mₑ": {"along b": 0.57, "at 10° from c": 4.9, "at 10° from the normal to the bc plane": 16}, "hole_density_of_states_mass_mₑ": 2.7, "effective_density_of_valence_states_at_300_K_per_cm3": 1.1e+20, "valence_top_at": "Γ", "distance_to_the_next_valence_band_eV": 0.26}, "structure": {"cell": {"a": 14.973, "b": 4.053, "c": 7.541, "beta": 118.14}, "sites": [["Na", "4i", 0.1514, 0, 0.5466], ["Ag", "4i", 0.3253, 0, 0.0398], ["Ce", "2a", 0, 0, 0], ["S", "4i", 0.2088, 0, 0.2112], ["S", "4i", 0.4879, 0, 0.7404]], "relaxed_in": "r²SCAN", "starting_structure": "a calculated one from the Alexandria database"}, "ground_state": {"method": "r²SCAN", "program": "dft", "energy_above_hull_meV_per_atom": 31, "magnetic_order": "none"}, "notes_on_the_results": {"notes": ["Electrons, whose edge lies at the zone-boundary point k = (0.5, 0.5, −0.5): 12.2 mₑ along b, 230 at 9° from c and 880 at 9° from the normal to the bc plane, with a harmonic mean of 34.4. Their density-of-states mass, with all bands and valleys, is 32.4 mₑ. At the edge's own wavevector, the next band lies 0.04 eV higher. Among the states within 0.1 eV of the edge, that vertical distance falls to zero.", "The gap of these bands, 0.73 eV, is well under HSE06's with spin–orbit coupling, 1.44, so their edges may be other states than the real ones, or have other shapes.", "The conduction band may be cerium's 4f, which r²SCAN misplaces.", "The remaining notes are on the crystal's structure and ground state.", "Its Ce comes out tetravalent, with no moment, which is doubtful in a compound without N, O, F or Cl: in our tests Ce was trivalent in all 30 such compounds that had a gap and a measured structure, though most of their formulas ask for that. So the real crystal, if it exists, may have moments on Ce, and then a narrower gap or none, whatever the method's usual error."], "on_the_method": {"known_error": "We have no test on bands as narrow as its electrons', whose masses depend strongly on the functional, and whose real carriers often hop as small polarons."}}, "run_times": {"this_property": ["r²SCAN single point with band energies (9 atoms, 120 k-points, bands at 85 k-points): 24 s on 4 vCPUs (Intel Xeon).", "r²SCAN single point with band energies, 4 runs (9 atoms, 120 k-points): from 7 s to 14 s (both of those: bands at 320 k-points) on 16 vCPUs, summing to 48 s.", "BoltzTraP2, band interpolation and Boltzmann transport (9 atoms, 9 bands, 600 irreducible k-points): 11 s on 4 vCPUs (AMD EPYC).", "Together these used 15 vCPU-minutes."]}}